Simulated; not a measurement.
{"formula": "CaCuAl", "space_group": "P-62m", "property": "optical response and colour of a metal", "method": {"name": "r²SCAN", "program": "dft", "known_error": "In our tests on 21 metals, its reflectance near 633 nm missed the measured one by 4 percentage points in the median, but by 19 to 28 in copper, TiN and AuAl₂, and in an earlier test by 38 in VN."}, "notes": ["The spectrum is that of independent particles, without local fields or spin–orbit coupling. The free electrons' damping isn't calculated, but taken as 0.1 eV. The transitions between bands are smeared by 0.1 eV, and their lifetimes, which would smooth peaks and dips, are left out.", "A reflectance is a flat surface's at normal incidence, and the colour is that of its mirror reflection in daylight. They and ε are means over polarisations. The film is free-standing and has that mean ε, and the sunlight is AM1.5G. The sphere is far smaller than the wavelength, and a value for a range is a mean over photon energy. The dip is the lowest clear local minimum from 390 to 750 nm, and its place is only rough.", "r²SCAN puts the filled d bands of Cu too high, so any transitions from them begin too low, in a true metal by some tenths of an eV.", "The lowest plasmon is taken as the first energy at which ε₁ rises through zero with an ε₂ under 2, or under 5 if that zero is sharp. The strongest peak of energy loss can lie far higher. Over 8 eV ε₁ often grazes zero, so the plasmon can be many eV wide, and another zero could have counted. Its energy hasn't been tested against measurement."], "caution": "The crystal's structure or ground state is in some doubt; see the notes after the results.", "structure": {"cell": {"a": 7.018, "c": 4.168}, "sites": [["Ca", "3f", 0.4156, 0, 0], ["Cu", "1a", 0, 0, 0], ["Cu", "2d", "1/3", "2/3", 0.5], ["Al", "3g", 0.7705, 0, 0.5]], "relaxed_in": "r²SCAN", "starting_structure": "a calculated one from the Alexandria database"}, "values": {"unscreened_plasma_energy_of_free_electrons_eV": 4.97, "least_unscreened_plasma_energy_over_polarisations_eV": 4.82, "polarisation_of_plasmon_and_onset": "none, as they are those of the mean ε", "lowest_plasmon_eV": 12.66, "interband_onset_eV": null, "reflectance_percent": {"450 nm": 48, "550 nm": 64, "633 nm": 55, "650 nm": 57}, "permittivity_at_633_nm": {"ε1": -4.6, "ε2": 14}, "dip_in_reflectance": {"wavelength_nm": 420, "reflectance_percent": 44}, "interband_ε2": {"0.5 eV": 76, "0.75 eV": 57, "1 eV": 25, "1.25 eV": 17, "1.5 eV": 13, "2 eV": 14, "3 eV": 8.8, "5 eV": 3.8}, "plasmonic_quality_−ε1/ε2_at_633_nm": 0.32, "colour_CIELAB": {"L*": 82, "a*": -9, "b*": 11, "C*": 14}, "sunlight_absorbed_by_an_opaque_piece_percent": 35, "daylight_through_a_10_nm_film_percent": 30, "width_of_hyperbolic_range_eV": 0.0, "absorption_of_a_small_sphere_in_water_um2_per_um3": {"400 to 700 nm": 24, "700 to 1350 nm": 6.1}, "mean_interband_ε2_from_800_to_2500_nm": 36}, "ground_state": {"method": "r²SCAN", "program": "dft", "energy_above_hull_meV_per_atom": 47, "magnetic_order": "none"}, "notes_on_the_results": {"notes": ["The free electrons' plasma energy is 4.97 eV (5.0 across c and 4.8 along c). With the transitions between bands, the lowest plasmon lies at 12.66 eV, where the mean ε₁ rises through zero and ε₂, with the free electrons' part, is 0.38.", "Up to 8 eV, the mean ε₂ of the transitions between bands has a local peak of 9.8 at 3.2 eV. It is already over 1 at 0.3 eV, the lowest energy that is looked at, so no onset is given. A clear window, in which it stays under 1 just above the plasmon, is looked for only where the plasmon lies under 5 eV.", "The absorption of a small sphere of it in water has no strong, clear peak between 0.5 and 5 eV, but rises to 139 μm² per μm³ by 5 eV. The sphere's plasmon needs ε₁ near −3.5 and a small ε₂.", "From 2.81 eV to 3.30 eV, ε₁ is negative for one polarisation and positive for another, and that is the widest of several such stretches. But to count as hyperbolic it has to be larger in size than ε₂ in both, and no such range is 0.05 eV wide. Within that stretch it comes nearest at 2.97 eV, where ε is −3.6 + 9.2i across c and 2.9 + 7.4i along c.", "The remaining notes are on the crystal's structure and ground state.", "Another structure of this formula, one built by analogy with a form of CaAuAl, in space group Pnma, lies 42 meV per atom below the crystal."]}, "run_times": {"this_property": ["r²SCAN single point with independent-particle optics (9 atoms, 396 k-points, 117 bands, k·p interpolation between the k-points): 54 s on 4 vCPUs (AMD EPYC)."]}}